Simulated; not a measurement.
{"formula": "Ba4HfRu3O12", "space_group": "R-3m", "property": "band gap", "method": {"name": "HSE06, without phonons or spin–orbit coupling", "program": "dft", "known_error": "In our one test on a magnet of a 4d or 5d metal HSE06's gap was about 2 eV wider than the measured one, and in 44 magnetic insulators of 3d metals it missed by 0.7 eV on average."}, "notes": ["Whether the gap is direct is judged in the zone of the magnetic cell, which is twice as large as the crystal's primitive cell and folds its bands.", "The remaining notes are on the crystal's structure and ground state.", "The magnetic orders were compared without spin–orbit coupling, which is strong on Ru, and can change which is lowest.", "r²SCAN can choose the wrong magnetic order, or give one to a crystal that really has none."], "caution": "Some of these results are doubtful; see the notes after them.", "values": {"band_gap_eV": 1.35, "gap_type": "indirect", "least_direct_gap_eV": 1.4, "band_gap_with_spin_orbit_eV": null}, "structure": {"cell": {"a": 5.8, "c": 28.844}, "sites": [["Ba", "6c", 0, 0, 0.1288], ["Ba", "6c", 0, 0, 0.2867], ["Hf", "3a", 0, 0, 0], ["Ru", "3b", 0, 0, 0.5], ["Ru", "6c", 0, 0, 0.4125], ["O", "18h", 0.1553, 0.8447, 0.4555], ["O", "18h", 0.1641, 0.8359, 0.6259]], "relaxed_in": "r²SCAN", "starting_structure": "a guess, made by putting other elements into another crystal's structure, and relaxing or resizing it with learned potentials"}, "ground_state": {"method": "r²SCAN", "program": "dft", "energy_above_hull_meV_per_atom": 0, "band_gap_eV": 0.34, "band_gap_with_spin_orbit_eV": 0.3, "magnetic_order": "antiferromagnetic", "kind_of_order_is_decided_in_this_method": false}, "notes_on_the_results": {"notes": ["HSE06 can hold up moments and open a false gap in a compound of a 4d or 5d metal that is really a metal, as many ruthenates and molybdates are.", "HSE06 with spin–orbit coupling isn't set up here for magnets. The change that the coupling makes in r²SCAN would leave a gap of 1.31 eV, but what it does to this partly filled shell there needn't hold in HSE06.", "The remaining notes are on the crystal's structure and ground state.", "The magnetic order is undecided, since the states that were compared may fill their orbitals differently."]}, "run_times": {"this_property": ["HSE06 single point with band energies (40 atoms, 12 k-points, bands at 7 k-points, spin-polarised): 81 s on 32 vCPUs (AMD EPYC)."]}}